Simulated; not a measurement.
{"series": "Ca on La's site in different crystals", "what_changes": "the host, in order of its band gap", "about": "These values are gathered from the members' own records, and the series may have further members that aren't given here. A pair of members is compared in the methods that have both. The methods disagree on it if two put it in opposite orders, each by more than any stated margin, and it's otherwise too close to tell if one is within that margin. Signs are counted likewise. A percentage is null where the mean size is within the margin. Agreement between methods doesn't show that they're right.", "quantities": [{"quantity": "the donor level, at which it stops being positive, in eV below the conduction-band bottom", "methods_and_checks": ["Each member is one guest atom in a supercell at one k-point, corrected for the cell's size, and usually by a larger cell in r²SCAN, which in narrow gaps has four. With VASP its structures were searched for in PBEsol and relaxed in r²SCAN, with rVV10 where that is named. The hybrids HSE06 and DD-RSH-CAM, in our DFT code, start mainly from those and from each other's, and r²SCAN's levels are set against HSE06's band edges, so the three aren't independent. Spin–orbit coupling is left out. Where an element has several sites, members may be on different ones. A value that isn't settled is left out, and the members' own records have further doubts. On 104 measured levels r²SCAN was 14% of the gap off on average, which passed our mark. It missed on 3d metals on a site and in Ge. On 105 measured levels HSE06 was 13% of the gap off on average, which passed our mark. It missed on 3d metals on a site, on interstitials and in Ge. On 98 measured levels DD-RSH-CAM was 16% of the gap off on average, which passed our mark. It missed on 3d metals on a site, on interstitials, in Ge, on single acceptors, on interstitial hydrogen and on 3d metals. The tests of the method as it's run here weren't blind: the calculation, and our rules for which values count, were refined after results on those cases had been seen, though nothing was fitted to them. In earlier blind tests against measurement, all three passed our mark on hydrogen and missed it on single donors, and r²SCAN passed it on 3d metals and missed it on single acceptors. A level in the gap is never negative, so the tally of signs says nothing here."], "members": [{"member": "La2O3 (Ia-3)", "note": "It is (+1/−1) in each method.", "r²SCAN": 4.04, "HSE06": 3.92, "DD-RSH-CAM": 4.21}, {"member": "La2O3 (P-3m1)", "note": "It is (+1/−1) in each method.", "r²SCAN": 4.27, "HSE06": 4.08, "DD-RSH-CAM": 4.29}, {"member": "LaAlO3 (R-3c)", "note": "It is (+1/−1) in HSE06 and DD-RSH-CAM. It isn't settled in r²SCAN.", "HSE06": 5.01, "DD-RSH-CAM": 5.16}], "agreement": {"margin": 0.05, "all methods": {"on_each_member's_sign": {"agree": 3, "disagree": 0}, "on_each_pair's_order": {"agree": 3, "disagree": 0}}, "DD-RSH-CAM against HSE06": {"on_each_member's_sign": {"agree": 3, "disagree": 0}, "on_each_pair's_order": {"agree": 3, "disagree": 0}, "mean_difference": 0.217, "mean_absolute_difference_as_percent_of_the_mean_size": 5.0, "mean_absolute_difference_in_changes_between_members_as_percent_of_their_mean_size": 12.8}, "r²SCAN against HSE06": {"on_each_member's_sign": {"agree": 2, "disagree": 0}, "on_each_pair's_order": {"agree": 1, "disagree": 0}, "mean_difference": 0.155, "mean_absolute_difference_as_percent_of_the_mean_size": 3.9, "mean_absolute_difference_in_changes_between_members_as_percent_of_their_mean_size": 43.7}}}, {"quantity": "the acceptor level, at which it turns negative, in eV above the valence-band top", "methods_and_checks": ["Each member is one guest atom in a supercell at one k-point, corrected for the cell's size, and usually by a larger cell in r²SCAN, which in narrow gaps has four. With VASP its structures were searched for in PBEsol and relaxed in r²SCAN, with rVV10 where that is named. The hybrids HSE06 and DD-RSH-CAM, in our DFT code, start mainly from those and from each other's, and r²SCAN's levels are set against HSE06's band edges, so the three aren't independent. Spin–orbit coupling is left out. Where an element has several sites, members may be on different ones. A value that isn't settled is left out, and the members' own records have further doubts. On 104 measured levels r²SCAN was 14% of the gap off on average, which passed our mark. It missed on 3d metals on a site and in Ge. On 105 measured levels HSE06 was 13% of the gap off on average, which passed our mark. It missed on 3d metals on a site, on interstitials and in Ge. On 98 measured levels DD-RSH-CAM was 16% of the gap off on average, which passed our mark. It missed on 3d metals on a site, on interstitials, in Ge, on single acceptors, on interstitial hydrogen and on 3d metals. The tests of the method as it's run here weren't blind: the calculation, and our rules for which values count, were refined after results on those cases had been seen, though nothing was fitted to them. In earlier blind tests against measurement, all three passed our mark on hydrogen and missed it on single donors, and r²SCAN passed it on 3d metals and missed it on single acceptors. A level in the gap is never negative, so the tally of signs says nothing here."], "members": [{"member": "La2O3 (Ia-3)", "note": "It is (+1/−1) in each method.", "r²SCAN": 0.88, "HSE06": 1.03, "DD-RSH-CAM": 2.0}, {"member": "La2O3 (P-3m1)", "note": "It is (+1/−1) in each method.", "r²SCAN": 1.01, "HSE06": 1.15, "DD-RSH-CAM": 1.94}, {"member": "LaAlO3 (R-3c)", "note": "It is (+1/−1) in HSE06 and DD-RSH-CAM. It rests on a trapped carrier's orbital in r²SCAN.", "r²SCAN": 0.61, "HSE06": 0.47, "DD-RSH-CAM": 1.25}], "agreement": {"margin": 0.05, "all methods": {"on_each_member's_sign": {"agree": 3, "disagree": 0}, "on_each_pair's_order": {"agree": 2, "disagree": 1}}, "HSE06 against r²SCAN": {"on_each_member's_sign": {"agree": 3, "disagree": 0}, "on_each_pair's_order": {"agree": 3, "disagree": 0}, "mean_difference": 0.05, "mean_absolute_difference_as_percent_of_the_mean_size": 17.2, "mean_absolute_difference_in_changes_between_members_as_percent_of_their_mean_size": 72.5}, "DD-RSH-CAM against r²SCAN": {"on_each_member's_sign": {"agree": 3, "disagree": 0}, "on_each_pair's_order": {"agree": 2, "disagree": 1}, "mean_difference": 0.897, "mean_absolute_difference_as_percent_of_the_mean_size": 107.6, "mean_absolute_difference_in_changes_between_members_as_percent_of_their_mean_size": 120.0}}}, {"quantity": "formation energy from the elements at 0 K, with the Fermi level in mid-gap, in eV", "methods_and_checks": ["The guest comes from its element at 0 K, and any atom that it replaces returns to its own, so no compound limits their chemical potentials. The Fermi level is in the middle of HSE06's gap, and each method has its own lowest charge there. The elements have r²SCAN's structures and magnetic orders in each method, but for weak moments and moves worth under 0.05 eV, and any change that r²SCAN found in a larger supercell is added in each. Unless it's noted otherwise, the r²SCAN and rev-vdW-DF2 values are VASP's, shifted by our DFT code's difference from it on single points in r²SCAN. The HSE06 value comes from the same code and supercells as its levels, with no dispersion forces. The rev-vdW-DF2 value comes from single points in VASP on r²SCAN's structures and spins, at each charge within 0.5 eV of the lowest in r²SCAN. HSE06's and rev-vdW-DF2's formation energies haven't been checked against measurements."], "members": [{"member": "La2O3 (Ia-3)", "note": "HSE06's value rests on elemental La, and a hybrid is poorly suited to a metal with partly filled d bands.", "r²SCAN": 2.34, "HSE06": 2.5, "rev-vdW-DF2": 1.99}, {"member": "La2O3 (P-3m1)", "note": "HSE06's value rests on elemental La, and a hybrid is poorly suited to a metal with partly filled d bands.", "r²SCAN": 2.0, "HSE06": 2.14, "rev-vdW-DF2": 1.67}, {"member": "LaAlO3 (R-3c)", "note": "HSE06's value rests on elemental La, and a hybrid is poorly suited to a metal with partly filled d bands.", "r²SCAN": 2.0, "HSE06": 2.01, "rev-vdW-DF2": 1.76}], "agreement": {"margin": 0.1, "all methods": {"on_each_member's_sign": {"agree": 3, "disagree": 0}, "on_each_pair's_order": {"agree": 2, "disagree": 0, "too_close_to_tell": 1}}, "HSE06 against r²SCAN": {"on_each_member's_sign": {"agree": 3, "disagree": 0}, "on_each_pair's_order": {"agree": 2, "disagree": 0, "too_close_to_tell": 1}, "mean_difference": 0.103, "mean_absolute_difference_as_percent_of_the_mean_size": 4.9, "mean_absolute_difference_in_changes_between_members_as_percent_of_their_mean_size": 44.1}, "rev-vdW-DF2 against r²SCAN": {"on_each_member's_sign": {"agree": 3, "disagree": 0}, "on_each_pair's_order": {"agree": 2, "disagree": 0, "too_close_to_tell": 1}, "mean_difference": -0.307, "mean_absolute_difference_as_percent_of_the_mean_size": 14.5, "mean_absolute_difference_in_changes_between_members_as_percent_of_their_mean_size": 32.4}}}]}